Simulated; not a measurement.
{"material": "monolayer phosphorene on Rh(111)", "family": "contacts to monolayer semiconductors", "design": {"channel": "phosphorene", "contact": "Rh", "face": null}, "system": "monolayer phosphorene on Rh(111)", "channel": "phosphorene", "contact": "Rh", "contact_structure": "fcc", "contact_face": "(111)", "method": "One unstrained sheet on a slab of the contact, relaxed in r²SCAN+rVV10 by our DFT code, with 0.1 eV of Gaussian smearing, from a structure that the learned potential PET-MAD had chosen and relaxed. The free sheet's HSE06 band edges, with spin–orbit shifts from r²SCAN in VASP, are placed by the electrostatic potential at the sheet's innermost atoms. The values are the cells' weighted mean.", "check_against_measurements": {"summary": "Against published spectra of 18 monolayers on clean conductors (such as those of Bruix et al.), hole barriers were 0.20 eV off (root mean square, and 0.64 at worst), and the change from one channel to another 0.13 eV off, while three monolayer transistors' electron barriers (Xing et al. and Liu et al.) were 0.16 to 0.63 eV under the calculated ones. The change from one contact to another is much less sure: in those spectra it was 0.23 eV off, no better than predicting no change (0.20), and in devices, mostly of thicker flakes that were calculated as one sheet, it was 0.34 eV off against 0.42, a gain that rests on one laboratory's series, with only 5 of 14 large calculated changes measured at half their size or more. One more measured contact gave no result, as its relaxation didn't settle. A later comparison, with one spectrum each of MoSSe, WSSe, PtTe₂, phosphorene, arsenene and PbI₂ (such as that of Sakano et al.), was worse: their hole barriers were 0.38 eV off (0.73 for phosphorene), and a change of channel 0.41 eV, against 0.73 for predicting none. Beyond those, only the dichalcogenides of Mo and W, PtSe₂, InSe and GaSe were compared. The other properties, the metallic compounds and most of the other contacts weren't.", "properties": {"electron barrier": {"bar": "missed, with an error of 0.23 eV in a change of contact in spectra, against 0.20 for predicting no change, though it met the bar in devices and, over all the spectra, for a change of channel", "least_change_taken_as_resolved": "0.45 eV"}, "hole barrier": {"bar": "missed, with an error of 0.23 eV in a change of contact in spectra, against 0.20 for predicting no change, though it met the bar in devices and, over all the spectra, for a change of channel", "least_change_taken_as_resolved": "0.45 eV"}}, "failed": {"a barrier's change between two contacts, against spectra": "an error in a change of 0.23 eV, against a bar of 0.40 and 0.20 for predicting no change, though it beat that against devices"}}, "limits": "This is an ideal, clean and static contact to an undoped sheet, unlike a metal that is evaporated straight onto one. The free sheet's edges are moved rigidly, which leaves out the contact's screening of the gap and the mixing of their states. Barriers read from transistors can be far lower. Only pure Fe, Co and Ni have spin, and no charge density wave is looked for, though a contact's free top layer can relax into one. The sheet can shift one thin slab's work function by up to about 0.3 eV.", "caution": "Some of these results are doubtful; see the notes after them.", "definitions": "The electron barrier is the sheet's conduction edge less the Fermi level, and the hole barrier the Fermi level less its valence edge. The spacing is between the two facing planes of atoms. The work of separation parts the two without letting either relax.", "free_sheet": {"structure": "black phosphorus", "lattice_A": [3.287, 4.587], "ionisation_energy_eV": 5.432, "electron_affinity_eV": 3.915}, "values": {"electron_barrier_eV": 0.534, "hole_barrier_eV": 0.983, "work_function_of_slab_underside_eV": 5.188, "vacuum_level_change_on_adding_sheet_eV": -0.683, "rigid_work_of_separation_J_per_m2": 3.675, "spacing_between_outer_planes_A": 1.915}, "cells": [{"contact_thickness": "4 planes", "contact_strains": [0.0159, -0.0046], "area_A2": 75.37, "weight": 0.5, "values": {"electron_barrier_eV": 0.53, "hole_barrier_eV": 0.987, "work_function_of_slab_underside_eV": 5.15, "vacuum_level_change_on_adding_sheet_eV": -0.648, "rigid_work_of_separation_J_per_m2": 3.668, "spacing_between_outer_planes_A": 1.917}, "largest_force_eV_per_A": 0.028, "structure_from_learned_potential": {"cell_A": [[-6.573, 4.587, 0.0], [-3.287, -9.173, 0.0], [0.0, 0.0, 24.725]], "symbols": ["P", "P", "P", "P", "P", "P", "P", "P", "P", "P", "P", "P", "P", "P", "P", "P", "P", "P", "P", "P", "Rh", "Rh", "Rh", "Rh", "Rh", "Rh", "Rh", "Rh", "Rh", "Rh", "Rh", "Rh", "Rh", "Rh", "Rh", "Rh", "Rh", "Rh", "Rh", "Rh", "Rh", "Rh", "Rh", "Rh", "Rh", "Rh", "Rh", "Rh", "Rh", "Rh", "Rh", "Rh", "Rh", "Rh", "Rh", "Rh", "Rh", "Rh", "Rh", "Rh", "Rh", "Rh", "Rh", "Rh", "Rh", "Rh", "Rh", "Rh"], "positions_A": [[-11.563, -4.247, 17.435], [-9.883, -2.824, 17.701], [-9.866, -1.809, 15.705], [-11.601, -0.517, 15.706], [-11.548, 0.492, 17.703], [-9.867, 1.91, 17.409], [-10.074, 2.356, 15.219], [-11.549, 4.025, 15.613], [-8.204, -4.236, 17.634], [-6.671, -2.703, 17.678], [-6.72, -1.916, 15.508], [-8.297, -0.323, 15.497], [-8.244, 0.461, 17.6], [-6.579, 1.873, 17.725], [-6.596, 2.778, 15.627], [-8.049, 4.455, 15.26], [-4.995, 0.346, 17.716], [-3.346, 1.774, 17.572], [-3.285, 2.558, 15.473], [-4.886, 4.186, 15.432], [0.058, 0.031, 13.566], [-2.2, 1.517, 13.758], [-2.478, -1.149, 13.539], [-2.712, -3.842, 13.746], [-3.03, -6.542, 13.477], [-4.371, 3.013, 13.428], [-4.696, 0.373, 13.604], [-4.975, -2.328, 13.488], [-5.18, -4.949, 13.469], [-6.816, 1.895, 13.575], [-7.133, -0.761, 13.436], [-7.369, -3.44, 13.949], [-8.308, -4.714, 11.294], [-3.926, -7.772, 11.294], [-0.913, -1.274, 11.294], [-7.76, 0.637, 11.294], [-8.034, -2.038, 11.294], [-6.117, -6.243, 11.294], [-3.104, 0.255, 11.294], [-3.378, -2.421, 11.294], [-3.652, -5.096, 11.294], [-5.295, 1.784, 11.294], [-5.569, -0.892, 11.294], [-5.843, -3.567, 11.294], [-6.756, -4.841, 9.137], [-8.947, -3.312, 9.137], [-5.934, 3.185, 9.137], [-6.208, 0.51, 9.137], [-6.482, -2.166, 9.137], [-4.565, -6.37, 9.137], [-1.552, 0.127, 9.137], [-1.826, -2.548, 9.137], [-2.1, -5.224, 9.137], [-3.743, 1.656, 9.137], [-4.017, -1.019, 9.137], [-4.291, -3.695, 9.137], [-5.204, -4.969, 7.0], [-7.395, -3.44, 7.0], [-4.382, 3.058, 7.0], [-4.656, 0.382, 7.0], [-4.93, -2.293, 7.0], [-3.013, -6.498, 7.0], [-6.573, 4.586, 7.0], [-6.847, 1.911, 7.0], [-7.121, -0.764, 7.0], [-2.191, 1.529, 7.0], [-2.465, -1.147, 7.0], [-2.739, -3.822, 7.0]]}, "structure_after_dft": {"cell_A": [[-6.573, 4.587, 0.0], [-3.287, -9.173, 0.0], [0.0, 0.0, 24.725]], "symbols": ["P", "P", "P", "P", "P", "P", "P", "P", "P", "P", "P", "P", "P", "P", "P", "P", "P", "P", "P", "P", "Rh", "Rh", "Rh", "Rh", "Rh", "Rh", "Rh", "Rh", "Rh", "Rh", "Rh", "Rh", "Rh", "Rh", "Rh", "Rh", "Rh", "Rh", "Rh", "Rh", "Rh", "Rh", "Rh", "Rh", "Rh", "Rh", "Rh", "Rh", "Rh", "Rh", "Rh", "Rh", "Rh", "Rh", "Rh", "Rh", "Rh", "Rh", "Rh", "Rh", "Rh", "Rh", "Rh", "Rh", "Rh", "Rh", "Rh", "Rh"], "positions_A": [[-11.579, -4.264, 17.451], [-9.895, -2.83, 17.671], [-9.863, -1.814, 15.687], [-11.598, -0.538, 15.694], [-11.54, 0.482, 17.672], [-9.854, 1.909, 17.439], [-10.102, 2.35, 15.224], [-11.552, 4.019, 15.619], [-8.216, -4.237, 17.622], [-6.661, -2.711, 17.645], [-6.708, -1.924, 15.472], [-8.3, -0.342, 15.469], [-8.244, 0.441, 17.584], [-6.588, 1.869, 17.7], [-6.594, 2.783, 15.624], [-8.023, 4.456, 15.248], [-4.997, 0.349, 17.7], [-3.342, 1.777, 17.591], [-3.288, 2.561, 15.477], [-4.887, 4.164, 15.433], [0.023, 0.02, 13.52], [-2.203, 1.517, 13.739], [-2.493, -1.152, 13.553], [-2.743, -3.834, 13.714], [-3.038, -6.548, 13.467], [-4.386, 3.002, 13.452], [-4.713, 0.366, 13.612], [-4.977, -2.334, 13.477], [-5.198, -4.953, 13.466], [-6.823, 1.892, 13.589], [-7.149, -0.763, 13.461], [-7.399, -3.462, 13.882], [-8.308, -4.714, 11.295], [-3.926, -7.772, 11.295], [-0.913, -1.274, 11.295], [-7.76, 0.637, 11.295], [-8.034, -2.038, 11.295], [-6.117, -6.243, 11.295], [-3.104, 0.255, 11.295], [-3.378, -2.421, 11.295], [-3.652, -5.096, 11.295], [-5.295, 1.784, 11.295], [-5.569, -0.892, 11.295], [-5.843, -3.567, 11.295], [-6.756, -4.841, 9.146], [-8.947, -3.312, 9.146], [-5.934, 3.185, 9.146], [-6.208, 0.51, 9.146], [-6.482, -2.166, 9.146], [-4.565, -6.37, 9.146], [-1.552, 0.127, 9.146], [-1.826, -2.548, 9.146], [-2.1, -5.224, 9.146], [-3.743, 1.656, 9.146], [-4.017, -1.019, 9.146], [-4.291, -3.695, 9.146], [-5.204, -4.969, 7.013], [-7.395, -3.44, 7.013], [-4.382, 3.058, 7.013], [-4.656, 0.382, 7.013], [-4.93, -2.293, 7.013], [-3.013, -6.498, 7.013], [-6.573, 4.586, 7.013], [-6.847, 1.911, 7.013], [-7.121, -0.764, 7.013], [-2.191, 1.529, 7.013], [-2.465, -1.147, 7.013], [-2.739, -3.822, 7.013]]}}, {"contact_thickness": "5 planes", "contact_strains": [0.0159, -0.0046], "area_A2": 75.37, "weight": 0.5, "values": {"electron_barrier_eV": 0.538, "hole_barrier_eV": 0.979, "work_function_of_slab_underside_eV": 5.225, "vacuum_level_change_on_adding_sheet_eV": -0.719, "rigid_work_of_separation_J_per_m2": 3.682, "spacing_between_outer_planes_A": 1.914}, "largest_force_eV_per_A": 0.023, "structure_from_learned_potential": {"cell_A": [[-6.573, 4.587, 0.0], [-3.287, -9.173, 0.0], [0.0, 0.0, 26.925]], "symbols": ["P", "P", "P", "P", "P", "P", "P", "P", "P", "P", "P", "P", "P", "P", "P", "P", "P", "P", "P", "P", "Rh", "Rh", "Rh", "Rh", "Rh", "Rh", "Rh", "Rh", "Rh", "Rh", "Rh", "Rh", "Rh", "Rh", "Rh", "Rh", "Rh", "Rh", "Rh", "Rh", "Rh", "Rh", "Rh", "Rh", "Rh", "Rh", "Rh", "Rh", "Rh", "Rh", "Rh", "Rh", "Rh", "Rh", "Rh", "Rh", "Rh", "Rh", "Rh", "Rh", "Rh", "Rh", "Rh", "Rh", "Rh", "Rh", "Rh", "Rh", "Rh", "Rh", "Rh", "Rh", "Rh", "Rh", "Rh", "Rh", "Rh", "Rh", "Rh", "Rh"], "positions_A": [[-11.57, -4.25, 19.632], [-9.891, -2.825, 19.896], [-9.875, -1.808, 17.901], [-11.611, -0.516, 17.903], [-11.557, 0.494, 19.901], [-9.877, 1.912, 19.606], [-10.081, 2.355, 17.415], [-11.556, 4.025, 17.808], [-8.213, -4.236, 19.83], [-6.681, -2.702, 19.881], [-6.731, -1.912, 17.712], [-8.306, -0.322, 17.7], [-8.255, 0.462, 19.802], [-6.585, 1.872, 19.925], [-6.601, 2.774, 17.827], [-8.051, 4.453, 17.458], [-5.003, 0.343, 19.912], [-3.354, 1.772, 19.767], [-3.291, 2.555, 17.669], [-4.893, 4.187, 17.627], [0.06, 0.032, 15.767], [-2.2, 1.517, 15.958], [-2.48, -1.149, 15.737], [-2.709, -3.842, 15.946], [-3.029, -6.541, 15.674], [-4.37, 3.015, 15.623], [-4.697, 0.373, 15.802], [-4.972, -2.327, 15.677], [-5.18, -4.947, 15.665], [-6.816, 1.897, 15.771], [-7.132, -0.761, 15.631], [-7.365, -3.437, 16.152], [-8.308, -4.714, 13.499], [-3.926, -7.772, 13.499], [-0.913, -1.274, 13.499], [-7.76, 0.637, 13.499], [-8.034, -2.038, 13.499], [-6.117, -6.243, 13.499], [-3.104, 0.255, 13.499], [-3.378, -2.421, 13.499], [-3.652, -5.096, 13.499], [-5.295, 1.784, 13.499], [-5.569, -0.892, 13.499], [-5.843, -3.567, 13.499], [-6.756, -4.841, 11.311], [-8.947, -3.312, 11.311], [-5.934, 3.185, 11.311], [-6.208, 0.51, 11.311], [-6.482, -2.166, 11.311], [-4.565, -6.37, 11.311], [-1.552, 0.127, 11.311], [-1.826, -2.548, 11.311], [-2.1, -5.224, 11.311], [-3.743, 1.656, 11.311], [-4.017, -1.019, 11.311], [-4.291, -3.695, 11.311], [-5.204, -4.969, 9.141], [-7.395, -3.44, 9.141], [-4.382, 3.058, 9.141], [-4.656, 0.382, 9.141], [-4.93, -2.293, 9.141], [-3.013, -6.498, 9.141], [-6.573, 4.586, 9.141], [-6.847, 1.911, 9.141], [-7.121, -0.764, 9.141], [-2.191, 1.529, 9.141], [-2.465, -1.147, 9.141], [-2.739, -3.822, 9.141], [-3.652, -5.096, 7.0], [-5.843, -3.567, 7.0], [-6.117, -6.243, 7.0], [-3.104, 0.255, 7.0], [-3.378, -2.421, 7.0], [-8.034, -2.038, 7.0], [-8.308, -4.714, 7.0], [-5.295, 1.784, 7.0], [-5.569, -0.892, 7.0], [-3.926, -7.772, 7.0], [-0.913, -1.274, 7.0], [-7.76, 0.637, 7.0]]}, "structure_after_dft": {"cell_A": [[-6.573, 4.587, 0.0], [-3.287, -9.173, 0.0], [0.0, 0.0, 26.925]], "symbols": ["P", "P", "P", "P", "P", "P", "P", "P", "P", "P", "P", "P", "P", "P", "P", "P", "P", "P", "P", "P", "Rh", "Rh", "Rh", "Rh", "Rh", "Rh", "Rh", "Rh", "Rh", "Rh", "Rh", "Rh", "Rh", "Rh", "Rh", "Rh", "Rh", "Rh", "Rh", "Rh", "Rh", "Rh", "Rh", "Rh", "Rh", "Rh", "Rh", "Rh", "Rh", "Rh", "Rh", "Rh", "Rh", "Rh", "Rh", "Rh", "Rh", "Rh", "Rh", "Rh", "Rh", "Rh", "Rh", "Rh", "Rh", "Rh", "Rh", "Rh", "Rh", "Rh", "Rh", "Rh", "Rh", "Rh", "Rh", "Rh", "Rh", "Rh", "Rh", "Rh"], "positions_A": [[-11.587, -4.257, 19.639], [-9.902, -2.823, 19.858], [-9.868, -1.802, 17.878], [-11.605, -0.531, 17.882], [-11.547, 0.492, 19.86], [-9.859, 1.918, 19.627], [-10.103, 2.358, 17.416], [-11.554, 4.025, 17.814], [-8.221, -4.228, 19.81], [-6.668, -2.702, 19.833], [-6.708, -1.917, 17.66], [-8.302, -0.332, 17.664], [-8.248, 0.452, 19.777], [-6.592, 1.876, 19.899], [-6.6, 2.79, 17.819], [-8.031, 4.463, 17.438], [-5.003, 0.356, 19.896], [-3.35, 1.785, 19.78], [-3.292, 2.564, 17.666], [-4.896, 4.172, 17.622], [0.031, 0.025, 15.722], [-2.202, 1.523, 15.937], [-2.492, -1.15, 15.746], [-2.74, -3.829, 15.916], [-3.038, -6.547, 15.659], [-4.385, 3.007, 15.637], [-4.715, 0.376, 15.81], [-4.978, -2.33, 15.669], [-5.2, -4.946, 15.654], [-6.823, 1.891, 15.79], [-7.149, -0.759, 15.646], [-7.397, -3.457, 16.079], [-8.308, -4.714, 13.494], [-3.926, -7.772, 13.494], [-0.913, -1.274, 13.494], [-7.76, 0.637, 13.494], [-8.034, -2.038, 13.494], [-6.117, -6.243, 13.494], [-3.104, 0.255, 13.494], [-3.378, -2.421, 13.494], [-3.652, -5.096, 13.494], [-5.295, 1.784, 13.494], [-5.569, -0.892, 13.494], [-5.843, -3.567, 13.494], [-6.756, -4.841, 11.315], [-8.947, -3.312, 11.315], [-5.934, 3.185, 11.315], [-6.208, 0.51, 11.315], [-6.482, -2.166, 11.315], [-4.565, -6.37, 11.315], [-1.552, 0.127, 11.315], [-1.826, -2.548, 11.315], [-2.1, -5.224, 11.315], [-3.743, 1.656, 11.315], [-4.017, -1.019, 11.315], [-4.291, -3.695, 11.315], [-5.204, -4.969, 9.16], [-7.395, -3.44, 9.16], [-4.382, 3.058, 9.16], [-4.656, 0.382, 9.16], [-4.93, -2.293, 9.16], [-3.013, -6.498, 9.16], [-6.573, 4.586, 9.16], [-6.847, 1.911, 9.16], [-7.121, -0.764, 9.16], [-2.191, 1.529, 9.16], [-2.465, -1.147, 9.16], [-2.739, -3.822, 9.16], [-3.652, -5.096, 7.018], [-5.843, -3.567, 7.018], [-6.117, -6.243, 7.018], [-3.104, 0.255, 7.018], [-3.378, -2.421, 7.018], [-8.034, -2.038, 7.018], [-8.308, -4.714, 7.018], [-5.295, 1.784, 7.018], [-5.569, -0.892, 7.018], [-3.926, -7.772, 7.018], [-0.913, -1.274, 7.018], [-7.76, 0.637, 7.018]]}}], "notes_on_the_results": {"notes": ["a bond in the sheet has changed by over 10%, so the barriers only say where the free sheet's edges would lie"]}, "run_times": ["starting structure from the learned potential PET-MAD, 2 runs (68 to 80 atoms): 72 to 75 s each on 16 vCPUs (AMD EPYC).", "r²SCAN+rVV10 relaxation in our DFT code, 2 runs (68 to 80 atoms): 640 to 1,217 s each on 16 vCPUs (Intel Xeon).", "r²SCAN+rVV10 single point in our DFT code, 2 runs (68 to 80 atoms): 96 to 112 s each on 60 vCPUs (AMD EPYC).", "r²SCAN+rVV10 single points on the whole and its two parts in our DFT code, 2 runs (68 to 80 atoms): 223 to 430 s each on 16 vCPUs (AMD EPYC, Intel Xeon)."]}